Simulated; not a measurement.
{"property": "adsorption energy", "adsorbate": "RuCp2", "adsorbate_name": "bis(cyclopentadienyl)ruthenium", "adsorbate_formula": "C10H10Ru", "surface": "bare Au(111)", "series": ["Adsorption of RuCp2 on the close-packed faces of bare metals, changing the metal"], "definition": "The energy of the slab with one adsorbate, less those of the relaxed clean slab and the free adsorbate, so that a negative one means binding. It has no zero-point, thermal or spin–orbit term.", "method": "Plane-wave PAW DFT, with a dipole correction and Gaussian smearing of 0.2 eV, extrapolated to none. r²SCAN+rVV10 relaxed the slabs at a cutoff of 570 eV with a shifted 2×2 mesh, and their energies are single points with a shifted 4×4 mesh. rev-vdW-DF2 and vdW-DF2 each relaxed the lowest structure and its references again, with no search of its own (so a looser form may be lower in it) and with the slab scaled to its own lattice, at 510 eV (570 for vdW-DF2). The free adsorbate is in a box, at Γ with 0.01 eV of smearing, relaxed from a conformer that the learned potential OrbMol chose. The DFT code's cutoffs are the middle of a smooth edge, and its single points have its search for lower electronic states. The slab's runs have no spin, and that with the adsorbate was tested for a magnetic state.", "slab": "The slab was cut from the bulk crystal, with 4 atomic layers. The lowest 2 are held at the bulk's places. Its cell has 64 Au, and one adsorbate on one side, which is 0.86 per nm².", "search": "The learned potential PET-MAD with D3 and another learned potential proposed poses from 240 starts and 48 further moves. DFT took a few steps in 14 trials, and went on to relax 3. The search was for the whole molecule, and didn't look for its reactions, whose products may lie much lower. A further search with PET-MAD, from 80 more starts, let the molecule's ligands slip on its metal, and DFT's trials include its best whole poses. Starts were put in contact, so a barrier may lie between the gas and a structure here.", "known_errors": "Against 16 measured energies of NH₃ and small organic molecules on Cu, Ag, Au and Pt, r²SCAN+rVV10 failed our check. It missed them by 0.22 eV on average (31% of their mean), always binding too strongly, and changes between like cases by 0.22 eV (42%). The other methods' errors in the energies were 11% in rev-vdW-DF2, 34% in vdW-DF2 and 55% in RPBE (4 cases). None of those adsorbates had Ru. Against the RPA on its own structures, on Cu, Ru, Mo and TiN, r²SCAN+rVV10 bound molecules more strongly by 0.42 eV on average (44%, in 38 cases), and atoms and radicals by 0.45 eV (12%, in 17). rev-vdW-DF2 did so by 21% and 13%. In 70 random cases, two searches that were at least as thorough as this one differed by over 0.05 eV in five (by up to 1.2 eV, or about 50%), and in a sixth only one of them found a minimum with the molecule whole. So a lower structure is missed in a few per cent or more. In 25 cases, 1.3 to 2 times the area moved the energy by 0.02 eV on average (1%), and 0.19 at most. On ten metallic faces two more held layers moved CO's and O's energies by 0.06 eV on average (2%), and by 0.13 at most.", "notes": ["The slab lacks the real face's herringbone reconstruction."], "adsorption_energy_eV": {"r²SCAN+rVV10": -0.82, "rev-vdW-DF2": -0.6, "vdW-DF2": -0.52}, "agreement": "The 3 functionals agree on the sign. They span 0.30 eV, or 37% of r²SCAN+rVV10's value.", "log10_of_the_desorption_rate_per_s": {"about": "Only an estimate, which takes the binding energy for the barrier. Its prefactor of 1e16 per second is assumed, and could be off by two or three powers of ten. Each 0.1 eV of error in the energy is about another, and r²SCAN+rVV10 mostly binds too strongly, so the true rate is probably higher, and may lie outside the range. A reaction may come first.", "150 °C": {"r²SCAN+rVV10": 6, "range_over_the_functionals": [6, 10]}, "300 °C": {"r²SCAN+rVV10": 9, "range_over_the_functionals": [9, 11]}}, "in_r²SCAN+rVV10": {"geometry": {"about": "A bond here is a distance within 0.4 Å of the sum of two covalent radii, or 0.3 Å with H.", "binding": "No atom of it is within bonding distance of the surface, and it has no ordinary hydrogen bond.", "pair_that_comes_nearest_to_a_bond_ang": {"adsorbate C to surface Au": 3.04}, "height_of_its_lowest_C_over_the_outermost_Au_ang": 2.96, "largest_move_in_the_slab_but_for_H_ang": {"Au": 0.03}, "shortest_distance_to_its_periodic_images_ang": 7.23}, "parts_of_the_energy_eV": {"straining_the_slab": 0.01, "straining_the_adsorbate": 0.0, "joining_the_two_in_those_shapes": -0.83}, "rVV10's_term_within_the_whole_eV": -0.54, "bader_charges_e": {"net_on_the_adsorbate's_atoms": 0.09}, "dipole_of_the_free_adsorbate_debye": 0.0, "work_function_clean_and_covered_eV": [5.26, 4.49], "d_band_centre_of_the_clean_site_from_the_fermi_level_eV": {"Au": -3.66}, "other_relaxed_structures": [{"binding": "No atom of it is within bonding distance of the surface, and it has no ordinary hydrogen bond.", "energy_from_the_same_zero_eV": -0.73}], "structure": {"about": "In Å, from the slab's nearest atom, with z along the outward normal.", "cell_ang": [[11.597, 0.0, 0.0], [-5.799, 10.044, 0.0], [0.0, 0.0, 28.0]], "adsorbate": ["Ru 1.34 -0.79 4.81", "C 0.15 -1.14 6.61", "C 0.58 0.22 6.59", "C 2.01 0.23 6.62", "C 2.46 -1.13 6.65", "C 1.31 -1.97 6.64", "H -0.87 -1.48 6.59", "H -0.06 1.09 6.56", "H 2.64 1.11 6.61", "H 3.49 -1.45 6.67", "H 1.32 -3.05 6.66", "C 0.62 0.14 2.98", "C 0.22 -1.24 3.00", "C 1.41 -2.04 3.02", "C 2.54 -1.16 3.03", "C 2.05 0.19 3.00", "H -0.05 0.99 2.96", "H -0.79 -1.61 2.98", "H 1.45 -3.12 3.05", "H 3.58 -1.45 3.04", "H 2.65 1.09 3.00"], "nearest_atoms_of_the_slab": ["Au 0.00 0.00 0.00", "Au 1.47 -2.54 0.00", "Au 2.93 0.00 0.00", "Au -1.45 -2.53 0.01", "Au 4.38 -2.53 0.02", "Au 1.47 2.52 0.01", "Au -1.44 2.51 0.03", "Au 4.37 2.50 0.02", "Au 0.01 -5.04 0.02", "Au 2.92 -5.04 0.03"]}}, "as_the_other_functionals_relaxed_it": {"rev-vdW-DF2": {"lattice_longer_by_percent": 0.8, "distance_from_its_C_to_Au_ang": 3.15}, "vdW-DF2": {"lattice_longer_by_percent": 6.2, "distance_from_its_C_to_Au_ang": 3.46}}, "orbital_levels_from_the_vacuum_eV": {"about": "An empty level within 1.2 eV of the vacuum is left out.", "r²SCAN+rVV10": {"free_adsorbate": {"highest_filled": -4.82}}}, "runs_below": "They are those on the slab with its adsorbate, and any that ran out of memory. The references' had like inputs, and are left out with their warnings. The first steps were stopped after six on purpose, which the DFT code can call a failure.", "run_times": ["relaxations with a learned potential, and not DFT (85 atoms): 12 s on one shared H100.", "search for poses with the learned potential PET-MAD-S 1.6.0 and D3, 2 runs (85 atoms): 953 to 1,159 s each on 16 vCPUs (AMD EPYC).", "r²SCAN+rVV10 first steps from several poses in the DFT code, 4 runs (85 atoms): 767 to 2,433 s each on 8 vCPUs (AMD EPYC, Intel Xeon).", "r²SCAN+rVV10 relaxation, 3 runs (85 atoms): 178 to 1,193 s each on 8 vCPUs (Intel Xeon).", "r²SCAN+rVV10 single point (85 atoms): 569 s on 32 vCPUs (AMD EPYC).", "r²SCAN+rVV10 single point (85 atoms): 595 s on 16 vCPUs (Intel Xeon).", "rev-vdW-DF2 relaxation (85 atoms): 484 s on 8 vCPUs (AMD EPYC).", "rev-vdW-DF2 single point (85 atoms): 104 s on 16 vCPUs (AMD EPYC).", "vdW-DF2 relaxation (85 atoms): 871 s on 8 vCPUs (Intel Xeon).", "vdW-DF2 single point (85 atoms): 233 s on 16 vCPUs (AMD EPYC)."]}